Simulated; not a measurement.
{"formula": "TlCuAlF6", "space_group": "C2", "property": "magnetic ground state among collinear orders", "method": {"name": "r²SCAN", "program": "dft", "known_error": "On insulators without a U in our tests, it told rightly whether a magnet has a net moment or is an antiferromagnet in 124 of 135, missed measured ordered moments by 0.4 μB on average, and gave an order to 9 of 22 that really have none. Its competing phases and elements may have used any of our builds. Put on one zero, their energies agreed within 0.13 meV per atom in nine of ten, but about one magnetic run in fifty ended in another state."}, "notes": ["The moments are spins alone, and a site's is that within a sphere whose radius is about 0.4 of its atom's shortest bond.", "A label such as F2 counts that element's sites, in the structure's order.", "The values with spin–orbit coupling rest on a further run, with no atom moved and the spins started along c. All the others leave it out."], "caution": "Some of these results are doubtful; see the notes after them.", "values": {"magnetic_order": "ferromagnetic", "kind_of_order_is_decided_in_this_method": false, "net_moment_μB_per_formula_unit": 1.0, "magnetisation_T": 0.084, "site_moments_μB": {"Cu": 0.78, "F2": 0.06}, "with_spin_orbit": {"sizes_of_spin_moments_μB": {"Cu": 0.78}, "net_spin_moment_μB_per_formula_unit": 1.0}, "without_it_on_the_same_k_points": {"sizes_of_spin_moments_μB": {"Cu": 0.78}, "net_spin_moment_μB_per_formula_unit": 1.0}, "list_of_orders_from_another_structure_or_filling": [{"order": "parallel spins", "energy_meV_per_magnetic_atom": 0}, {"order": "spins opposed in none of the Cu–Cu pairs at 5.09 Å, none at 5.18 Å and all at 6.05 Å", "energy_meV_per_magnetic_atom": 0.0}, {"order": "spins opposed in all of the Cu–Cu pairs at 5.09 Å, half at 5.18 Å and none at 6.05 Å", "energy_meV_per_magnetic_atom": 0.2}, {"order": "spins opposed in all of the Cu–Cu pairs at 5.09 Å, half at 5.18 Å and all at 6.05 Å", "energy_meV_per_magnetic_atom": 0.2}]}, "structure": {"cell": {"a": 5.094, "b": 9.032, "c": 6.051, "beta": 90.47}, "sites": [["Tl", "2a", 0, 0, 0], ["Cu", "2b", 0, 0.3307, 0.5], ["Al", "2b", 0, 0.666, 0.5], ["F", "4c", 0.136, 0.5215, 0.3334], ["F", "4c", 0.1808, 0.8086, 0.3399], ["F", "4c", 0.2228, 0.1849, 0.3145]], "relaxed_in": "r²SCAN", "starting_structure": "a calculated one from the Alexandria database"}, "ground_state": {"method": "r²SCAN", "program": "dft", "energy_above_hull_meV_per_atom": 43}, "notes_on_the_results": {"notes": ["By their coarse meshes of k-points, the list's energies can be several meV off.", "The runs in the list of orders had another structure, spin state or filling of the orbitals than the ground state, so their energies don't measure the coupling of its spins.", "The lowest orders that were compared lie within 1 meV per magnetic atom of each other, so in this method the crystal would order only below about 10 K, if at all, unless other pairs of spins couple more strongly.", "The crystal's relaxation began in space group P312 with 9 atoms in the primitive cell, and didn't keep that symmetry.", "The magnetic order is undecided, since the lowest states are too close to rank with confidence. One of them has opposed spins and no net moment, and the values are for another.", "This is the lowest state found from 13 collinear starts. The list's distances and energies, per Cu, are from rougher runs with fewer k-points, on one structure close to the final one. With the two compared states relaxed and with the full k-points, the best other state lies within 0.1 meV per Cu of it. In the rougher runs, an opposed order at +0.2 meV per Cu has a gap in r²SCAN that is 0.07 eV wider than parallel spins'. The list leaves out further states, from +0.3 up.", "The starting structure's symmetry leaves electrons in a partly filled degenerate level, so strains that split it were tried too, and led to this state.", "Parallel spins gain 270 meV per Cu on leaving the crystal's symmetry, under which the electrons share a degenerate level's orbitals equally. That comes from filling some of those orbitals rather than others, together with the distortion, and mostly from the filling if the atoms hardly move.", "Without a U, the gap in r²SCAN of a compound with moments on an open d shell can be several times too narrow."]}}